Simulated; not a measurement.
{"formula": "SrZrAs2", "space_group": "R-3m", "property": "Bader charges", "method": {"name": "r²SCAN+rVV10, with Bader's analysis of the density", "program": "our DFT code", "known_error": "In our tests on over 100 crystals, our DFT code's and VASP's mean charges of an element differed by 0.01 e in the median, and by about 0.3 e at most, in perchlorates, where our DFT code's match a calculation with all the electrons."}, "notes": ["A Bader charge is not an oxidation state: in a salt it's usually smaller, and in an alloy it also counts how the atoms share the space.", "Our own script averages the atoms' charges, and gives any maximum of the density on a bond between two like atoms of a non-metal or metalloid to those atoms.", "Electrons between the atoms, as in an electride, count as an atom's unless the density has a maximum there."], "values": {"mean_charges_e": {"Sr": 1.38, "Zr": 1.84, "As": -1.61}, "mean_basin_volumes_Å3": {"Sr": 18.8, "Zr": 14.7, "As": 32.6}}, "structure": {"cell": {"a": 4.025, "c": 21.128}, "sites": [["Sr", "3a", 0, 0, 0], ["Zr", "3b", 0, 0, 0.5], ["As", "6c", 0, 0, 0.2379]], "relaxed_in": "r²SCAN+rVV10", "starting_structure": "a calculated one from the Alexandria database"}, "ground_state": {"method": "r²SCAN+rVV10", "program": "our DFT code", "energy_above_hull_meV_per_atom": 0, "magnetic_order": "none"}, "run_times": {"this_property": ["Our DFT code, r²SCAN+rVV10 single point with Bader charges (4 atoms, 2,704 k-points): 29 s on 4 vCPUs (AMD EPYC)."]}}